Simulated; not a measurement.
{"formula": "Rb2CdGeI6", "space_group": "R-3", "property": "relaxed structure and formation energy", "method": {"name": "r²SCAN+rVV10", "program": "our DFT code"}, "notes": ["The values with spin–orbit coupling rest on a further run, with no atom moved. All the others leave it out. In our tests on six compounds, our DFT code and VASP differed by 0.01 eV per atom on average in the coupling's effect on the formation energy.", "The hull is built from a list of measured and predicted phases of these elements, in the same method. Most of those were relaxed by a learned potential and then loosely by DFT, which in a few left the potential's cell as it was.", "The formation energy is relative to bcc Rb, hcp Cd, diamond Ge and solid I₂.", "Our list of phases has no other structure of this formula, so none was compared.", "The gap of a halide in r²SCAN+rVV10 is typically 25 to 35% too narrow, by our tests."], "structure": {"cell": {"a": 8.356, "c": 19.758}, "sites": [["Rb", "6c", 0, 0, 0.2502], ["Cd", "3a", 0, 0, 0], ["Ge", "3b", 0, 0, 0.5], ["I", "18f", 0.0005, 0.435, 0.2499]], "relaxed_in": "r²SCAN+rVV10", "before_relaxation": {"source": "a calculated one from the Alexandria database", "space_group": "R3", "cell": {"a": 8.543, "c": 24.294}, "sites": [["Rb", "3a", 0, 0, 0], ["Rb", "3a", 0, 0, 0.4856], ["Cd", "3a", 0, 0, 0.222], ["Ge", "3a", 0, 0, 0.7674], ["I", "9b", 0.0188, 0.4121, 0.5463], ["I", "9b", 0.0951, 0.7426, 0.3781]]}}, "values": {"formation_energy_eV_per_atom": -0.962, "energy_above_hull_meV_per_atom": 48, "cohesive_energy_eV_per_atom": 2.54, "band_gap_eV": 1.25, "gap_is_direct": false, "least_direct_gap_eV": 1.8, "density_g_per_cm3": 4.66, "volume_Å3_per_atom": 39.82, "magnetic_order": "none", "formation_energy_with_spin_orbit_eV_per_atom": -0.949, "band_gap_with_spin_orbit_eV": 1.16, "least_direct_gap_with_spin_orbit_eV": 1.63, "dimensions_of_bonding": 3, "is_polar": false, "nearest_neighbours_Å": {"Ge–I": 2.97, "Cd–I": 2.98, "Rb–I": 3.63}, "neighbours": {"Rb": "9 I (3 at 3.63, 3 at 4.11 and 3 at 4.12 Å) [3 more I at 4.72 Å]", "Cd": "6 I at 2.98 Å [CdI₆ octahedron]", "Ge": "6 I at 2.97 Å [GeI₆ octahedron]", "I": "1 Ge at 2.97 Å, 1 Cd at 2.98 Å (Ge–I–Cd 159°) and 3 Rb (1 at 3.63, 1 at 4.11 and 1 at 4.12 Å)"}, "lowest_mixture_of_other_formulas": [{"formula": "RbCdI3", "space_group": "Pnma", "share_of_atoms": 0.5, "formation_energy_eV_per_atom": -1.129, "structure_is_by_analogy": true}, {"formula": "RbGeI3", "space_group": "P2_12_12_1", "share_of_atoms": 0.5, "formation_energy_eV_per_atom": -0.89, "structure_is_from": "the Materials Project"}], "energy_above_that_mixture_meV_per_atom": 48}, "notes_on_the_results": {"notes": ["DFT reaches this structure both by itself and after a learned potential has taken the relaxation's first steps. No distortion of lower symmetry was looked for, except any that an order of spins or orbitals brings, so the crystal may be unstable against one.", "The crystal's relaxation began in space group R3 with 10 atoms in the primitive cell, and ended within 0.03 Å of the higher symmetry of space group R-3.", "Through its 6 I, Cd shares corners with 6 Ge. Through its 6 I, Ge shares corners with 6 Cd. That count leaves out Rb.", "No moments survive from a start with parallel spins.", "The band gap is indirect, from the zone-boundary point k = (0, 0.5, 1) to the zone-boundary point k = (0.5, 0, 0.5). The least direct gap lies at the zone-boundary point k = (0.5, 0, 0.5). Here k is in the reciprocal axes of the conventional cell."], "on_the_method": {"known_error": "On compounds with a large volume per atom in our tests, it missed measured formation enthalpies by 0.06 eV per atom and volumes by 1.7% on average. Its competing phases and elements may have used any of our builds. Put on one zero, their energies agreed within 0.13 meV per atom in nine of ten, but about one magnetic run in fifty ended in another state."}}, "run_times": {"relaxation_and_ground_state": ["The learned potential PET-MAD, first guess at the structure, which DFT may not use (10 atoms): 13 s on 4 vCPUs (AMD EPYC).", "Our DFT code, r²SCAN+rVV10 single point, 3 runs (10 atoms): from 10 s (16 k-points) to 43 s (3×3×3 k-mesh, spin-polarised) on 4 vCPUs (Intel Xeon), summing to 91 s.", "Our DFT code, r²SCAN+rVV10 relaxation, 2 runs (10 atoms): 16 s (98 k-points, 2 steps) and 20 s (3×3×3 k-mesh, 9 steps) on 16 vCPUs (Intel Xeon).", "Our DFT code, r²SCAN+rVV10 relaxation, 2 runs (10 atoms, 16 k-points): 16 s (2 steps) and 77 s (11 steps) on 4 vCPUs (Intel Xeon).", "Our DFT code, r²SCAN+rVV10 single point with band energies, 2 runs (10 atoms, 3×3×3 k-mesh): 16 s (bands at 45 k-points) and 20 s (bands at 52 k-points) on 16 vCPUs (Intel Xeon).", "Our DFT code, r²SCAN+rVV10 single point with band energies (10 atoms, 3×3×3 k-mesh, bands at 7 k-points): 31 s on 4 vCPUs (Intel Xeon).", "Our DFT code, r²SCAN+rVV10+SOC single point with band energies (10 atoms, 16 k-points, bands at 9 k-points): 21 s on 16 vCPUs (Intel Xeon).", "Together these used 40 vCPU-minutes."]}}